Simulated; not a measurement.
{"material": "Ir(001) on ScN(001) (rock salt structure)", "family": "metal films on covalent crystals", "design": {"metal": "Ir(001)", "substrate": "ScN(001)"}, "interface": "Ir(001) on ScN(001) (rock salt structure)", "metal_structure": "fcc", "model": "A clean film on a clean face, at 0 K. It is strained to a common cell with at least six of its atoms to a layer, and never to a smaller one or a multiple of that, even where the two lattices match, so it usually meets the face at many different sites. The work of adhesion is the work to part them, or twice the metal's surface energy if that is less. The contact angle follows from it by the Young–Dupré equation.", "method": "r²SCAN+rVV10 with PAW at 450 eV, in the DFT code. The learned potential PET-MAD searched for the face's reconstruction and the film's placing, and DFT relaxed the lowest that it found, with the ceramic's lower half held and the film's outer layers rigid. There is no dipole correction. Each material's crystal and surface energy, and an insulator's band edges, were calculated once beforehand, and aren't among this design's timed runs.", "check_against_measurements": {"summary": "This method failed its check. The work of adhesion was compared with published wetting, mostly read at second hand. Nearly all is of liquid drops, whose works were divided by 0.78, the median ratio of the liquids' measured tensions to the calculated surface energies. On 27 pairs, changes were 0.65 J/m² off, where 0.45 was allowed and predicting none gives 0.61, and the values were 0.7 J/m² too high on average, perhaps because the measured faces were oxidised. Changes of metal on one crystal were 0.44 off, against 0.70, and changes of crystal 0.92, against 0.36. The angle was not scored, and the height and the barrier are unchecked. Only six of the listed crystals were compared, and no film of Sb, Bi or a compound.", "properties": {}}, "known_limit": "The work to part is the strained film's, while the metal's surface energy is the unstrained one. The contact angle, the cap on the work of adhesion and any interface energy therefore mix the two, and may be biased where the strain changes the film's area by over 5%, as it does in this cell. The size of that bias wasn't calculated.", "warnings": ["A barrier below about 1 eV may be no barrier at all, since r²SCAN's Fermi level stops near its own conduction edge, which lies up to 0.8 eV below HSE06's."], "caution": "Some of these results are doubtful; see the notes after them.", "work_of_adhesion_J_per_m2": 2.3, "work_to_part_J_per_m2": 2.3, "work_to_part_before_sides_relax_J_per_m2": 2.89, "work_to_part_by_PET_MAD_J_per_m2": 1.55, "given_back_as_sides_relax_J_per_m2": {"film": 0.51, "ceramic": 0.08}, "contact_angle_degrees": 111, "metal_surface_energy_J_per_m2": 3.55, "ceramic_surface_energy_mean_of_both_faces_J_per_m2": 1.58, "first_layer_above_highest_ceramic_atom_angstrom": 2.29, "first_layer_to_nearest_ceramic_atom": {"Ir–Sc": {"least_angstrom": 2.6, "mean_angstrom": 2.72, "film_atoms": 13, "film_atoms_near_the_least": 12, "near_means_within_angstrom": 0.35}, "Ir–N": {"least_angstrom": 2.07, "mean_angstrom": 2.6, "film_atoms": 13, "film_atoms_near_the_least": 5, "near_means_within_angstrom": 0.35}}, "in_the_top_angstrom_of_a_cell_of_the_bare_face": "1 N and 1 Sc", "area_angstrom2": 90.7, "film_principal_strains": [-0.0258, -0.0258], "angle_as_laid_between_film_shortest_in_plane_bond_and_face_shortest_repeat_degrees": 33.7, "k_mesh": [3, 3, 1], "electron_barrier_with_HSE06_edges_eV": 0.06, "ceramic_HSE06_gap_on_its_mesh_eV": 0.91, "barrier_range_over_the_middle_atoms_eV": 0.34, "barrier_definition": "The bulk's HSE06 conduction edge, lined up on the electrostatic potential at the slab's middle atoms, less the slab's r²SCAN+rVV10 Fermi level. The range is the span of those atoms' line-ups. That span is between single sites of a thin, relaxed slab, and isn't the mean's error. In 173 test designs the innermost atoms alone moved the mean by at most about 0.25 eV.", "bulk_HSE06_and_r2SCAN_edges_seconds_on_16_CPUs": 4, "crystals": ["ScN is indexed in Fm-3m, with a = 4.489 Å, as DFT relaxed it. It started from the Crystallography Open Database's entry 1539297, which PET-MAD relaxed first."], "structure_relaxed_by_PET_MAD": {"cell_angstrom": [[9.523, 0.0, 0.0], [0.0, 9.523, 0.0], [0.0, 0.0, 26.018]], "elements": ["Sc", "Sc", "Sc", "Sc", "Sc", "Sc", "Sc", "Sc", "Sc", "N", "N", "N", "N", "N", "N", "N", "N", "N", "Sc", "Sc", "Sc", "Sc", "Sc", "Sc", "Sc", "Sc", "Sc", "N", "N", "N", "N", "N", "N", "N", "N", "N", "Sc", "Sc", "Sc", "Sc", "Sc", "Sc", "Sc", "Sc", "Sc", "N", "N", "N", "N", "N", "N", "N", "N", "N", "Sc", "Sc", "Sc", "Sc", "Sc", "Sc", "Sc", "Sc", "Sc", "N", "N", "N", "N", "N", "N", "N", "N", "N", "Ir", "Ir", "Ir", "Ir", "Ir", "Ir", "Ir", "Ir", "Ir", "Ir", "Ir", "Ir", "Ir", "Ir", "Ir", "Ir", "Ir", "Ir", "Ir", "Ir", "Ir", "Ir", "Ir", "Ir", "Ir", "Ir", "Ir", "Ir", "Ir", "Ir", "Ir", "Ir", "Ir", "Ir", "Ir", "Ir", "Ir", "Ir", "Ir", "Ir", "Ir", "Ir", "Ir", "Ir", "Ir", "Ir", "Ir", "Ir", "Ir", "Ir", "Ir", "Ir"], "positions_angstrom": [[1.587, 1.587, 5.506], [1.587, 4.761, 5.506], [1.587, 7.936, 5.506], [4.762, 1.587, 5.506], [4.762, 4.761, 5.506], [4.762, 7.936, 5.506], [7.936, 1.587, 5.506], [7.936, 4.761, 5.506], [7.936, 7.936, 5.506], [9.523, 0.0, 5.5], [9.523, 3.175, 5.5], [9.523, 6.349, 5.5], [3.174, 0.0, 5.5], [3.174, 3.175, 5.5], [3.174, 6.349, 5.5], [6.349, 0.0, 5.5], [6.349, 3.175, 5.5], [6.349, 6.349, 5.5], [0.0, 0.0, 7.69], [0.0, 3.174, 7.69], [0.0, 6.349, 7.69], [3.174, 0.0, 7.69], [3.174, 3.174, 7.69], [3.174, 6.349, 7.69], [6.349, 0.0, 7.69], [6.349, 3.174, 7.69], [6.349, 6.349, 7.69], [1.587, 1.587, 7.69], [1.587, 4.762, 7.69], [1.587, 7.936, 7.69], [4.762, 1.587, 7.69], [4.762, 4.762, 7.69], [4.762, 7.936, 7.69], [7.936, 1.587, 7.69], [7.936, 4.762, 7.69], [7.936, 7.936, 7.69], [1.589, 1.587, 9.962], [1.579, 4.769, 9.947], [1.599, 7.932, 9.95], [4.766, 1.599, 9.95], [4.76, 4.773, 9.919], [4.769, 7.938, 9.925], [7.929, 1.579, 9.947], [7.925, 4.764, 9.916], [7.935, 7.928, 9.923], [0.014, 0.001, 9.947], [0.003, 3.163, 9.938], [0.016, 6.357, 9.918], [3.17, 0.013, 9.951], [3.164, 3.17, 9.943], [3.159, 6.352, 9.92], [6.345, 0.016, 9.922], [6.349, 3.16, 9.915], [6.348, 6.354, 9.896], [-0.034, 9.508, 12.187], [-0.022, 3.212, 12.169], [-0.061, 6.378, 12.15], [3.183, 9.481, 12.209], [3.218, 3.186, 12.188], [3.237, 6.327, 12.164], [6.32, 9.471, 12.154], [6.372, 3.247, 12.154], [6.347, 6.348, 12.203], [1.584, 1.593, 12.201], [1.53, 4.79, 12.164], [1.643, 7.916, 12.22], [4.787, 1.647, 12.205], [4.759, 4.789, 12.031], [4.791, 7.942, 12.054], [7.913, 1.535, 12.169], [7.908, 4.76, 12.028], [7.938, 7.904, 12.053], [17.18, 10.701, 14.242], [11.073, 11.159, 14.304], [8.918, 12.783, 14.815], [14.661, 11.571, 14.314], [12.736, 13.289, 14.817], [10.671, 14.56, 14.222], [8.194, 16.247, 14.754], [16.149, 14.078, 14.777], [13.996, 15.611, 14.779], [11.542, 17.08, 14.354], [9.52, 9.002, 14.84], [15.51, 17.809, 14.758], [13.207, 9.58, 14.845], [7.745, 8.62, 16.653], [11.414, 9.335, 16.638], [9.234, 10.838, 16.62], [15.101, 10.088, 16.641], [12.911, 11.516, 16.642], [10.738, 13.013, 16.615], [8.503, 14.496, 16.671], [16.535, 12.223, 16.589], [14.398, 13.744, 16.69], [12.123, 15.223, 16.576], [9.987, 16.657, 16.647], [15.839, 15.942, 16.699], [13.628, 17.367, 16.673], [16.932, 10.439, 18.6], [11.072, 11.171, 18.6], [8.874, 12.636, 18.6], [14.735, 11.904, 18.6], [12.537, 13.369, 18.6], [10.339, 14.834, 18.6], [8.142, 16.299, 18.6], [16.2, 14.102, 18.6], [14.002, 15.567, 18.6], [11.804, 17.032, 18.6], [9.607, 8.974, 18.6], [15.467, 17.764, 18.6], [13.27, 9.706, 18.6], [7.775, 8.608, 20.518], [11.438, 9.34, 20.518], [9.24, 10.805, 20.518], [15.101, 10.073, 20.518], [12.903, 11.538, 20.518], [10.706, 13.003, 20.518], [8.508, 14.468, 20.518], [16.566, 12.27, 20.518], [14.368, 13.735, 20.518], [12.171, 15.2, 20.518], [9.973, 16.666, 20.518], [15.833, 15.933, 20.518], [13.636, 17.398, 20.518]]}, "structure_relaxed_by_DFT": {"cell_angstrom": [[9.523, 0.0, 0.0], [0.0, 9.523, 0.0], [0.0, 0.0, 26.018]], "elements": ["Sc", "Sc", "Sc", "Sc", "Sc", "Sc", "Sc", "Sc", "Sc", "N", "N", "N", "N", "N", "N", "N", "N", "N", "Sc", "Sc", "Sc", "Sc", "Sc", "Sc", "Sc", "Sc", "Sc", "N", "N", "N", "N", "N", "N", "N", "N", "N", "Sc", "Sc", "Sc", "Sc", "Sc", "Sc", "Sc", "Sc", "Sc", "N", "N", "N", "N", "N", "N", "N", "N", "N", "Sc", "Sc", "Sc", "Sc", "Sc", "Sc", "Sc", "Sc", "Sc", "N", "N", "N", "N", "N", "N", "N", "N", "N", "Ir", "Ir", "Ir", "Ir", "Ir", "Ir", "Ir", "Ir", "Ir", "Ir", "Ir", "Ir", "Ir", "Ir", "Ir", "Ir", "Ir", "Ir", "Ir", "Ir", "Ir", "Ir", "Ir", "Ir", "Ir", "Ir", "Ir", "Ir", "Ir", "Ir", "Ir", "Ir", "Ir", "Ir", "Ir", "Ir", "Ir", "Ir", "Ir", "Ir", "Ir", "Ir", "Ir", "Ir", "Ir", "Ir", "Ir", "Ir", "Ir", "Ir", "Ir", "Ir"], "positions_angstrom": [[1.587, 1.587, 5.506], [1.587, 4.761, 5.506], [1.587, 7.936, 5.506], [4.762, 1.587, 5.506], [4.762, 4.761, 5.506], [4.762, 7.936, 5.506], [7.936, 1.587, 5.506], [7.936, 4.761, 5.506], [7.936, 7.936, 5.506], [9.523, 0.0, 5.5], [9.523, 3.175, 5.5], [9.523, 6.349, 5.5], [3.174, 0.0, 5.5], [3.174, 3.175, 5.5], [3.174, 6.349, 5.5], [6.349, 0.0, 5.5], [6.349, 3.175, 5.5], [6.349, 6.349, 5.5], [0.0, 0.0, 7.69], [0.0, 3.174, 7.69], [0.0, 6.349, 7.69], [3.174, 0.0, 7.69], [3.174, 3.174, 7.69], [3.174, 6.349, 7.69], [6.349, 0.0, 7.69], [6.349, 3.174, 7.69], [6.349, 6.349, 7.69], [1.587, 1.587, 7.69], [1.587, 4.762, 7.69], [1.587, 7.936, 7.69], [4.762, 1.587, 7.69], [4.762, 4.762, 7.69], [4.762, 7.936, 7.69], [7.936, 1.587, 7.69], [7.936, 4.762, 7.69], [7.936, 7.936, 7.69], [1.586, 1.589, 9.953], [1.573, 4.761, 9.926], [1.602, 7.937, 9.931], [4.76, 1.603, 9.928], [4.759, 4.775, 9.921], [4.776, 7.938, 9.925], [7.936, 1.574, 9.93], [7.92, 4.759, 9.922], [7.937, 7.921, 9.926], [0.0, -0.007, 9.953], [-0.007, 3.172, 9.949], [0.004, 6.35, 9.924], [3.182, 0.004, 9.953], [3.17, 3.18, 9.948], [3.168, 6.35, 9.927], [6.349, 0.005, 9.928], [6.349, 3.168, 9.924], [6.348, 6.352, 9.922], [-0.03, 9.526, 12.168], [0.002, 3.208, 12.166], [0.004, 6.378, 12.114], [3.174, 9.495, 12.167], [3.206, 3.174, 12.165], [3.169, 6.309, 12.124], [6.315, 9.532, 12.122], [6.383, 3.174, 12.122], [6.342, 6.346, 12.164], [1.583, 1.591, 12.165], [1.504, 4.791, 12.197], [1.67, 7.913, 12.192], [4.784, 1.674, 12.201], [4.725, 4.845, 12.122], [4.854, 7.975, 12.155], [7.906, 1.506, 12.199], [7.847, 4.725, 12.134], [7.973, 7.839, 12.166], [17.041, 10.512, 14.341], [11.092, 11.143, 14.237], [8.924, 12.621, 14.704], [14.665, 11.773, 14.348], [12.565, 13.308, 14.701], [10.453, 14.714, 14.35], [8.143, 16.376, 14.44], [16.288, 14.088, 14.48], [14.015, 15.475, 14.505], [11.709, 17.088, 14.324], [9.612, 8.988, 14.711], [15.386, 17.727, 14.468], [13.243, 9.664, 14.709], [7.734, 8.6, 16.406], [11.447, 9.318, 16.495], [9.258, 10.786, 16.493], [15.122, 10.056, 16.445], [12.914, 11.509, 16.49], [10.725, 12.972, 16.492], [8.541, 14.499, 16.399], [16.571, 12.23, 16.444], [14.439, 13.691, 16.405], [12.171, 15.182, 16.452], [9.998, 16.634, 16.444], [15.855, 15.91, 16.454], [13.631, 17.318, 16.416], [16.946, 10.413, 18.42], [11.086, 11.146, 18.42], [8.888, 12.611, 18.42], [14.749, 11.878, 18.42], [12.551, 13.344, 18.42], [10.353, 14.809, 18.42], [8.156, 16.274, 18.42], [16.214, 14.076, 18.42], [14.016, 15.541, 18.42], [11.818, 17.006, 18.42], [9.621, 8.948, 18.42], [15.481, 17.739, 18.42], [13.284, 9.681, 18.42], [7.79, 8.582, 20.337], [11.452, 9.315, 20.337], [9.255, 10.78, 20.337], [15.115, 10.047, 20.337], [12.917, 11.512, 20.337], [10.72, 12.977, 20.337], [8.522, 14.442, 20.337], [16.58, 12.245, 20.337], [14.382, 13.71, 20.337], [12.185, 15.175, 20.337], [9.987, 16.64, 20.337], [15.848, 15.908, 20.337], [13.65, 17.373, 20.337]]}, "notes_on_the_results": {"warnings": ["With so narrow a gap in HSE06, the slab probably has next to none in r²SCAN, so the barrier means little."]}, "run_times": ["search of a film's placings with PET-MAD (124 atoms): 99 s on 16 vCPUs (AMD EPYC).", "r²SCAN+rVV10 relaxation of a slab, 5 runs (52 to 124 atoms): 58 to 1,246 s each on 16 vCPUs (Intel Xeon).", "r²SCAN+rVV10 levels of a slab (124 atoms): 113 s on 16 vCPUs (Intel Xeon)."]}